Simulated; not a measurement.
{"formula": "CrRuIr2", "space_group": "Pmm2", "property": "Mössbauer parameters", "of": {"nucleus": "193Ir"}, "method": {"name": "r²SCAN", "program": "dft", "known_error": "These runs use the DFT code's usual PAW data, as the ground state did."}, "notes": ["The hyperfine field rests on the calculated magnetic order, leaves out its orbital and dipolar parts, which can be as large, and isn't given as a value. It has hardly been tested at this nucleus, and may be several times off.", "Spin–orbit coupling is left out, which can move the gradients at and beside Ir. In our tests it moved some heavy elements' by next to nothing, and Bi's in Bi₂Se₃ by over half.", "The gradients are those of the magnetic state, whose order, uneven filling of the orbitals or slight distortion can give a site a gradient or an asymmetry that the structure's symmetry forbids.", "Where the asymmetry is near 1, the signs and Vzz's axis say little.", "The remaining notes are on the crystal's structure and ground state.", "r²SCAN puts the magnetic metals Cr, Fe and Co too low in energy beside many of their compounds, so one that has been made can seem unstable, most of all where that element is among its competing phases.", "r²SCAN can give a metal moments that are too large, or that the real one lacks, and can choose the wrong order."], "values": {"sites": {"Ir1": {"isomer_shift_mm_per_s": 0.98, "quadrupole_splitting_mm_per_s": -0.66, "Vzz_1e21_V_per_m2": -4.19, "asymmetry": 0.37, "Vzz_axis": "along b", "contact_hyperfine_field_T": null}, "Ir2": {"isomer_shift_mm_per_s": 0.88, "quadrupole_splitting_mm_per_s": -1.0, "Vzz_1e21_V_per_m2": -5.71, "asymmetry": 0.94, "Vzz_axis": "along b", "contact_hyperfine_field_T": null}}, "mean_isomer_shift_mm_per_s": 0.93}, "structure": {"cell": {"a": 2.705, "b": 4.314, "c": 4.664}, "sites": [["Cr", "1a", 0, 0, 0], ["Ru", "1b", 0, 0.5, 0.3311], ["Ir", "1c", 0.5, 0, 0.4928], ["Ir", "1d", 0.5, 0.5, 0.8339]], "relaxed_in": "r²SCAN", "starting_structure": "a calculated one from the Alexandria database"}, "ground_state": {"method": "r²SCAN", "program": "dft", "energy_above_hull_meV_per_atom": 2, "magnetic_order": "antiferromagnetic"}, "notes_on_the_results": {"notes": ["The parameters are for atoms at rest. Velocities are for the γ ray of 73 keV. The splitting has the sign of eQVzz, for the ground level's tabulated quadrupole moment Q of +751 mb (Stone, IAEA, INDC(NDS)-0833, 2021). A site's number counts its element's sites in the structure's order.", "At Ir1 the calculation gives a contact hyperfine field of zero.", "At Ir2 the calculation gives a contact hyperfine field of zero.", "By Löwdin's projections in the DFT code, Ir1's d orbitals hold 7.86 electrons, and dxy + dx²−y² − (dxz + dyz)/2 − dz² is +0.09, with z along the axis of Vzz; Ir2's d orbitals hold 7.86 electrons, and dxy + dx²−y² − (dxz + dyz)/2 − dz² is −0.09, with z along the axis of Vzz. These counts move charge from anions to cations, so they compare only between sites with like neighbours, and to about 0.03 electron. A positive imbalance makes Vzz more positive, but uneven p orbitals, which aren't counted, often outweigh it.", "The isomer shift is against Ir metal, from the density at the nucleus by a straight line that is fitted to the measured shifts of 7 sites. So few sites make the known error itself unsure, and five of them are complex ions, which we calculated in salts of our own choice."]}, "run_times": {"this_property": ["r²SCAN single point with electric field gradients (8 atoms, 3,510 k-points, spin-polarised): 2.5 min on 16 vCPUs (Intel Xeon).", "r²SCAN single point with electric field gradients on a coarser k-mesh as a check (8 atoms, 1,728 k-points, spin-polarised): 88 s on 16 vCPUs (Intel Xeon).", "r²SCAN single point (8 atoms, 864 k-points, spin-polarised): 34 s on 16 vCPUs (AMD EPYC).", "Together these used 73 vCPU-minutes."]}}